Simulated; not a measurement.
{"formula": "(NH4)2VO(P2O7)", "space_group": "P4bm", "property": "phonon spectrum", "method": {"name": "harmonic phonons by finite displacements in r²SCAN+U+rVV10", "program": "Our DFT code for the forces and phonopy 4.13 for the interpolation, with our own scripts for the force constants and sums", "known_error": "In our tests of r²SCAN, 11 of 136 crystals with a measured structure had an imaginary mode, and in 7 crystals whose lowest mode was at 20i to 73i cm⁻¹, VASP's lay within 9 cm⁻¹ of it."}, "notes": ["The force constants are from frozen waves at 6 distinct wavevectors, on a superlattice that is at least 11 Å across.", "The LO–TO splitting is from Born charges and ε∞ found by perturbation theory in our DFT code with PBEsol+U, on the crystal as relaxed in PBEsol+U, with a U of 2.4 eV on V, so the longitudinal modes and the highest frequency are less sure than the rest.", "The optical frequencies at Γ are without the shift of the longitudinal modes.", "The zone's boundary is listed only where a wave doubles the cell.", "The dispersion's lines are in the reciprocal axes of the conventional cell, and run from Γ up to the wave that doubles the primitive cell. A point with * is interpolated, which is least sure for the lowest branches, and can make a real mode imaginary. At ζ = 0 the longitudinal modes have their shift for that direction. Only the lowest and the highest modes are listed, and … stands for the rest.", "A negative frequency is an imaginary one.", "The remaining notes are on the crystal's structure and ground state.", "r²SCAN+U+rVV10 can choose the wrong magnetic order, or give one to a crystal that really has none.", "A U can give moments to a compound with one d electron that really has none, as it does the metal SrVO₃, and VO₂, whose ions really pair."], "caution": "Some of these results are doubtful; see the notes after them.", "structure": {"cell": {"a": 8.354, "c": 5.569}, "sites": [["N", "4c", 0.1687, 0.6687, 0], ["H", "4c", 0.1841, 0.6841, 0.1796], ["H", "4c", 0.2457, 0.7457, -0.0909], ["H", "8d", 0.0524, 0.6911, 0.9506], ["V", "2a", 0, 0, 0.4861], ["P", "4c", 0.3714, 0.8714, 0.4971], ["O", "2a", 0, 0, 0.7709], ["O", "2b", 0.5, 0, 0.3991], ["O", "4c", 0.3715, 0.8715, 0.7668], ["O", "8d", 0.076, 0.214, 0.3834]], "relaxed_in": "r²SCAN+U+rVV10 (U = 1 eV on V)", "starting_structure": "a calculated one from the Materials Project"}, "values": {"has_imaginary_modes": true, "most_imaginary_frequency_cm-1": -196, "most_imaginary_at": "A", "highest_frequency_cm-1": 3539, "optical_frequencies_at_gamma_cm-1": [-193, -192, -159, -159, 83, 89, 89, 98, 102, 102, 120, 127, 133, 140, 140, 156, 156, 178, 192, 193, 195, 195, 202, 202, 205, 221, 221, 232, 232, 241, 250, 252, 268, 268, 281, 289, 295, 304, 336, 336, 354, 354, 354, 357, 369, 369, 376, 381, 381, 389, 395, 395, 413, 423, 434, 434, 458, 487, 497, 513, 521, 522, 522, 571, 571, 582, 582, 609, 620, 691, 698, 922, 922, 1026, 1028, 1046, 1046, 1050, 1061, 1067, 1067, 1076, 1133, 1134, 1134, 1175, 1175, 1400, 1415, 1415, 1437, 1437, 1438, 1459, 1463, 1504, 1504, 1509, 1528, 1708, 1710, 1712, 1712, 1719, 1719, 1726, 1732, 3023, 3031, 3031, 3067, 3314, 3314, 3317, 3330, 3331, 3339, 3359, 3359, 3521, 3521, 3522, 3524], "highest_longitudinal_frequency_at_gamma_cm-1": 3539, "frequencies_at_zone_boundary_cm-1": {"A": [-196, -196, -163, -163, -8, -8, 63, 63, 78, 78, 109, 109, 118, 118, 124, 124, 160, 160, 164, 164, 181, 181, 181, 181, 187, 187, 207, 207, 227, 227, 232, 232, 243, 243, 248, 248, 284, 284, 305, 305, 314, 314, 314, 314, 354, 354, 360, 360, 382, 382, 384, 384, 404, 404, 404, 404, 430, 430, 455, 455, 500, 500, 502, 502, 545, 545, 548, 548, 578, 578, 629, 629, 698, 698, 927, 927, 1031, 1031, 1042, 1042, 1061, 1061, 1063, 1063, 1110, 1110, 1167, 1167, 1185, 1185, 1407, 1407, 1416, 1416, 1442, 1442, 1459, 1459, 1507, 1507, 1525, 1525, 1706, 1706, 1709, 1709, 1734, 1734, 1736, 1736, 3034, 3034, 3047, 3047, 3314, 3314, 3330, 3330, 3331, 3331, 3357, 3357, 3523, 3523, 3525, 3525], "R": [-195, -195, -161, -161, 15, 15, 66, 66, 85, 85, 109, 109, 118, 118, 127, 127, 141, 141, 152, 152, 173, 173, 189, 189, 198, 198, 212, 212, 222, 222, 232, 232, 243, 243, 257, 257, 277, 277, 279, 279, 323, 323, 338, 338, 349, 349, 364, 364, 370, 370, 381, 381, 393, 393, 416, 416, 435, 435, 455, 455, 498, 498, 513, 513, 532, 532, 554, 554, 579, 579, 626, 626, 696, 696, 924, 924, 1032, 1032, 1042, 1042, 1058, 1058, 1062, 1062, 1119, 1119, 1146, 1146, 1199, 1199, 1405, 1405, 1420, 1420, 1438, 1438, 1462, 1462, 1504, 1504, 1527, 1527, 1709, 1709, 1713, 1713, 1724, 1724, 1738, 1738, 3034, 3034, 3047, 3047, 3314, 3314, 3331, 3331, 3331, 3331, 3357, 3357, 3521, 3521, 3528, 3528], "Z": [-194, -192, -163, -163, 56, 56, 75, 84, 84, 85, 95, 98, 98, 102, 123, 126, 126, 155, 155, 155, 158, 172, 182, 182, 187, 207, 207, 217, 219, 219, 233, 233, 242, 260, 260, 266, 266, 280, 285, 285, 295, 336, 336, 354, 354, 354, 359, 364, 364, 376, 384, 384, 401, 407, 407, 410, 416, 442, 442, 461, 495, 503, 510, 510, 512, 518, 569, 569, 580, 580, 615, 628, 692, 698, 916, 916, 1030, 1035, 1044, 1044, 1050, 1056, 1066, 1066, 1080, 1144, 1147, 1147, 1168, 1230, 1399, 1416, 1416, 1421, 1438, 1438, 1458, 1462, 1504, 1504, 1512, 1544, 1708, 1711, 1711, 1720, 1722, 1722, 1728, 1740, 3033, 3033, 3040, 3056, 3314, 3314, 3323, 3330, 3331, 3340, 3356, 3356, 3521, 3522, 3522, 3537], "X": [-194, -194, -153, -153, -13, -13, 59, 59, 93, 93, 98, 98, 109, 109, 130, 130, 144, 144, 165, 165, 184, 184, 194, 194, 203, 203, 207, 207, 221, 221, 231, 231, 243, 243, 265, 265, 281, 281, 282, 282, 333, 333, 342, 342, 355, 355, 360, 360, 366, 366, 380, 380, 391, 391, 410, 410, 433, 433, 455, 455, 493, 493, 532, 532, 544, 544, 558, 558, 577, 577, 620, 620, 697, 697, 938, 938, 1027, 1027, 1044, 1044, 1059, 1059, 1070, 1070, 1130, 1130, 1142, 1142, 1175, 1175, 1406, 1406, 1424, 1424, 1446, 1446, 1462, 1462, 1505, 1505, 1520, 1520, 1707, 1707, 1713, 1713, 1718, 1718, 1731, 1731, 3027, 3027, 3058, 3058, 3315, 3315, 3330, 3330, 3332, 3332, 3362, 3362, 3522, 3522, 3523, 3523], "M": [-194, -194, -150, -150, -34, -34, 73, 73, 84, 84, 102, 102, 110, 110, 125, 125, 161, 161, 165, 165, 183, 183, 188, 188, 189, 189, 217, 217, 232, 232, 235, 235, 239, 239, 252, 252, 289, 289, 310, 310, 316, 316, 319, 319, 354, 354, 355, 355, 377, 377, 390, 390, 391, 391, 417, 417, 429, 429, 446, 446, 503, 503, 518, 518, 550, 550, 557, 557, 569, 569, 624, 624, 701, 701, 937, 937, 1027, 1027, 1043, 1043, 1062, 1062, 1070, 1070, 1126, 1126, 1145, 1145, 1174, 1174, 1408, 1408, 1417, 1417, 1450, 1450, 1461, 1461, 1507, 1507, 1520, 1520, 1707, 1707, 1708, 1708, 1726, 1726, 1729, 1729, 3031, 3031, 3054, 3054, 3314, 3314, 3330, 3330, 3330, 3330, 3364, 3364, 3521, 3521, 3523, 3523]}, "dispersion_cm-1": {"(ζ, 0, 0)": {"ζ = 0": [-193, -192, -159, -148, 0, 0, 0, 83, 89, 90, 98, 102, 105, 120, 127, 133, 140, "…", 3364, 3521, 3522, 3522, 3524], "ζ = 1/4*": [-194, -192, -157, -150, 20, 30, 54, 73, 77, 78, 97, 98, 105, 113, 130, "…", 3364, 3521, 3522, 3522, 3524], "ζ = 3/8*": [-194, -193, -154, -151, -34, 43, 52, 70, 75, 92, 98, 104, 106, 117, 124, "…", 3363, 3521, 3522, 3523, 3524], "ζ = 1/2": [-194, -194, -153, -153, -13, -13, 59, 59, 93, 93, 98, 98, 109, 109, 130, 130, 144, 144, 165, 165, 184, 184, 194, 194, 203, 203, 207, 207, 221, 221, "…", 3330, 3330, 3332, 3332, 3362, 3362, 3522, 3522, 3523, 3523]}, "(ζ, ζ, 0)": {"ζ = 0": [-193, -192, -159, -148, 0, 0, 0, 83, 89, 90, 98, 102, 105, 120, 127, 133, 140, "…", 3364, 3521, 3522, 3522, 3524], "ζ = 1/4*": [-194, -193, -154, -150, -62, 43, 59, 84, 85, 86, 96, 100, 109, 117, 124, "…", 3364, 3521, 3521, 3523, 3524], "ζ = 7/24*": [-194, -193, -153, -151, -65, 49, 64, 74, 82, 89, 94, 101, 112, 116, 132, "…", 3364, 3521, 3521, 3523, 3524], "ζ = 1/2": [-193, -193, -150, -150, -34, -34, 73, 73, 84, 84, 102, 102, 110, 110, 125, 125, 161, 161, 165, 165, 183, 183, 188, 188, 189, 189, 217, 217, 232, 232, "…", 3330, 3330, 3331, 3331, 3364, 3364, 3521, 3521, 3523, 3523]}, "(0, 0, ζ)": {"ζ = 0": [-193, -192, -159, -159, 0, 0, 0, 83, 89, 89, 98, 102, 102, 120, 127, 133, 140, 140, 156, 156, 178, 192, "…", 3339, 3359, 3359, 3521, 3521, 3522, 3539], "ζ = 1/4*": [-193, -193, -161, -161, 41, 41, 61, 84, 84, 89, 99, 99, 100, 102, 125, 134, 134, 145, 156, 156, 165, "…", 3340, 3357, 3357, 3521, 3522, 3522, 3538], "ζ = 1/2": [-194, -192, -163, -163, 56, 56, 75, 84, 84, 85, 95, 97, 97, 101, 123, 126, 126, 155, 155, 155, 158, "…", 3340, 3356, 3356, 3521, 3522, 3522, 3537]}}, "density_of_states": {"bin_width_cm-1": 200, "percent_of_modes": [16, 23, 13, 3, 2, 11, 0, 9, 6, 0, 0, 0, 0, 0, 0, 3, 6, 3], "percent_imaginary": 3.9}, "mean_frequency_cm-1": null, "zero_point_energy_meV_per_atom": null, "vibrational_entropy_J_per_K_mol_atoms": null, "isochoric_heat_capacity_J_per_K_mol_atoms": null}, "ground_state": {"method": "r²SCAN+U+rVV10", "program": "our DFT code", "energy_above_hull_meV_per_atom": 14, "magnetic_order": "antiferromagnetic"}, "notes_on_the_results": {"notes": ["There are imaginary modes at 6 of the 6 wavevectors that were calculated. The lowest calculated mode is 196i cm⁻¹ at A. It has 93% of its kinetic energy on H. H moves furthest. So the crystal would distort at 0 K, unless zero-point motion prevents it. Heat can make such a structure stable, which harmonic phonons can't show.", "The sums over the modes don't count as values, since they need every mode to be real. With every imaginary mode, which is 3.9% of all, taken as a real one of the same size, the sums over the zone give a mean frequency of 984 cm⁻¹, a zero-point energy of 183.0 meV per atom, and at 298 K an entropy of 13.3 and a heat capacity of 12.6 J/(K·mol of atoms). The lowest gap in the spectrum runs from 467 to 487 cm⁻¹.", "The forces are those of its calculated antiferromagnetic order at 0 K."]}, "run_times": {"this_property": ["Our DFT code, r²SCAN+U+rVV10 single point, 160 runs (spin-polarised): from 20 s (42 atoms, 64 k-points) to 1.8 min (84 atoms, 32 k-points) on 16 vCPUs (AMD EPYC), summing to 2.7 h.", "Our DFT code, PBEsol+U single point, 2 runs (42 atoms, 24 k-points, spin-polarised): 21 to 22 s each on 4 vCPUs (AMD EPYC).", "Our DFT code, PBEsol+U search for the lowest filling of the orbitals (42 atoms, 8 k-points, spin-polarised, light settings): 13 s on 4 vCPUs (AMD EPYC).", "Our DFT code, PBEsol+U relaxation, 2 runs (42 atoms, spin-polarised): 24 s (24 k-points, 9 steps) and 27 s (175 k-points, 2 steps) on 16 vCPUs (AMD EPYC).", "Our DFT code, PBEsol+U single point with band energies, 3 runs (42 atoms, 175 k-points, spin-polarised): from 38 s (bands at 26 k-points) to 52 s (bands at 45 k-points) on 16 vCPUs (AMD EPYC), summing to 2.3 min.", "Our DFT code, PBEsol+U DFPT permittivity and Born charges with their ground state (42 atoms, 54 k-points, further k-points of its own for the field's response, spin-polarised): 56 s on 16 vCPUs (AMD EPYC).", "phonopy, phonon spectrum and thermal properties from given force constants (42 atoms): 9 s on 4 vCPUs (AMD EPYC).", "phonopy, phonon density of states from given force constants (42 atoms): 4 s on 4 vCPUs (AMD EPYC).", "phonopy, phonon dispersion from given force constants (42 atoms): 3 s on 4 vCPUs (AMD EPYC).", "Together these used 44 vCPU-hours."]}}